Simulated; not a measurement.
{"material": "Cmcm YSi(001) on C2/c Pd₅B₂(100)", "family": "joints between two conductors", "design": {"substrate": "Pd5B2", "film": "YSi", "fit": 1}, "method": "One abrupt interface between two stoichiometric slabs in vacuum, at 0 K, with the film strained to the substrate. Indices are on the axes of each space group's standard setting. Each crystal was relaxed beforehand in r²SCAN+rVV10 in VASP. The learned potential PET-MAD ranked its faces and endings, and with D3 chose the arrangement, and but for magnetic metals and some other magnets set the film's thinning and inner displacements and each slab's far face, which DFT holds as they are. r²SCAN+rVV10 in our DFT code (PAW, 480 eV, dipole correction) relaxed up to 6 Å on each side of the interface, and the same atoms of each slab alone, for up to three pairs of endings. The values are those of the pair with the highest work of separation less the cost of its two cuts, which is the potential's less what the bare slabs gain in DFT.", "check_against_measurements": {"summary": "The works were compared with published values for 30 pairs. The 6 pairs of solid elements, whose values rest on estimated surface energies, were 0.27 J/m² off (root mean square), but the 24 of a metal on a carbide, nitride or boride, mostly measured as liquid drops and then raised by 28% (the median by which the solid metals' calculated surface energies exceed their liquids' measured surface tensions), were 1.3 J/m² too high on average, and their differences hardly beat predicting none (1.15 against 1.26 J/m²). The work functions of 41 faces, nearly all of elements, were 0.31 eV off, and 0.11 eV too low on average. Works between other compounds, and the distance, are unchecked. About a fifth of the library was added after this comparison: most of its magnets, ordered alloys and semimetals, every crystal of over 24 atoms, and those with Pr, Nd or a noble gas.", "properties": {"work of separation": {"bar": "missed, with an error in a change of 1.18 J/m², against a bar of 0.45 and 1.44 for predicting no change", "least_change_taken_as_resolved": "1.45 J/m²"}, "contact potential": {"bar": "missed, with an error in a change of 0.41 eV, against a bar of 0.30 and 0.82 for predicting no change", "least_change_taken_as_resolved": "0.45 eV"}}}, "warnings": ["Nothing tests how far the two crystals would react in time, or whether this interface could be grown. Other faces, endings or oxygen contents can give very different values."], "caution": "Some of these results are doubtful; see the notes after them.", "substrate": {"formula": "Pd5B2", "space_group": "C2/c", "lattice_lengths_A": [12.818, 4.963, 5.477], "face": "(100)", "cells_in_the_ending": 1, "outer_planes_before_relaxing": "Pd₂, Pd₂B₂ at 1.3 Å, Pd₂ at 2.7 Å", "on_the_relaxed_bare_face": "each element's outermost atom lies at a depth of 0.0 Å for Pd and 1.3 Å for B", "bare_work_function_eV": 4.48}, "film": {"formula": "YSi", "space_group": "Cmcm", "lattice_lengths_A": [4.276, 10.526, 3.837], "face": "(001)", "cells_in_the_ending": 1, "outer_planes_before_relaxing": "YSi, YSi at 1.9 Å", "on_the_relaxed_bare_face": "each element's outermost atom lies at a depth of 0.0 Å for Si and 0.0 Å for Y", "note": "The lattice lengths are the unstrained crystal's, and the bare levels the strained film's.", "bare_work_function_eV": 3.23}, "fit": "6 cells of YSi(001) on 5 of Pd₅B₂(100), with [110] along [02-1], in 135.9 Å² and 212 atoms; the film is strained by +1.0% and −0.4% in the plane and +0.0% along its normal", "values": {"work_of_separation_J_per_m2": 3.2, "shortest_distance_across_A": 2.3, "contact_potential_eV": -1.25}, "standard_errors": {}, "definitions": {"work_of_separation_J_per_m2": "The energy to part the interface into two relaxed slabs, with the film still strained.", "shortest_distance_across_A": "The shortest distance between an atom of the substrate and one of the film.", "contact_potential_eV": "The film's work function less the substrate's, on the bare faces that join."}, "search": ["the learned potential PET-MAD, with D3's dispersion, relaxed 48 placings of 3 pairs of endings, and has a work of separation of 3.35 J/m² for this one", "Pd₅B₂ ends, before relaxing and in one cell of its face, in Pd₂, Pd₂B₂ at 1.3 Å, Pd₂ at 2.7 Å", "YSi ends, before relaxing and in one cell of its face, in YSi, YSi at 1.9 Å"], "other_endings": ["in the same DFT with Pd₅B₂ ending in Pd₂, Pd₂B₂ at 1.4 Å, Pd₂ at 2.7 Å, which ranks 0.40 J/m² behind: contact potential −0.99 eV and work of separation 2.85 J/m², with a bare work function of 4.23 eV for Pd₅B₂ and Si–Pd nearest across (its joined cell's furthest atom, of Pd, moved 0.83 Å; less sure, for the start of a reaction or of mixing)", "in the same DFT with Pd₅B₂ ending in Pd₂B₂, Pd₂ at 1.5 Å, Pd₂ at 2.4 Å, which ranks 0.71 J/m² behind: contact potential −1.61 eV and work of separation 2.50 J/m², with a bare work function of 4.84 eV for Pd₅B₂ and Si–B nearest across (its joined cell's furthest atom, of Pd, moved 1.23 Å; less sure, for a rearranged joined cell)"], "bonding": "shortest distance across 2.30 Å (Si–Pd, the film's atom first); contacts within 1.17 times their covalent radii and 0.7 Å of both atoms' shortest: Si–Pd 14.7 per nm² at 2.30–2.92 Å, Y–Pd 22.8 per nm² at 2.68–3.40 Å, Y–B 1.5 per nm² at 3.00–3.04 Å", "structure": {"cell_A": [[-9.925, 5.477, 0.0], [-4.963, -10.954, 0.0], [0.0, 0.0, 35.84]], "symbols": "Pd Pd B B Pd Pd Pd Pd B B Pd Pd Pd Pd Pd Pd B B Pd Pd Pd Pd B B Pd Pd Pd Pd Pd Pd B B Pd Pd Pd Pd B B Pd Pd Pd Pd Pd Pd B B Pd Pd Pd Pd B B Pd Pd Pd Pd Pd Pd B B Pd Pd Pd Pd B B Pd Pd Pd Pd Pd Pd B B Pd Pd Pd Pd B B Pd Pd Pd Pd Pd Pd B B Pd Pd Pd Pd B B Pd Pd Pd Pd Pd Pd B B Pd Pd Pd Pd B B Pd Pd Pd Pd Pd Pd B B Pd Pd Pd Pd B B Pd Pd Pd Pd Pd Pd B B Pd Pd Pd Pd B B Pd Pd Pd Pd Y Si Y Si Y Si Y Si Y Si Y Si Y Si Y Si Y Si Y Si Y Si Y Si Y Si Y Si Y Si Y Si Y Si Y Si Y Si Y Si Y Si Y Si Y Si Y Si Y Si Y Si Y Si Y Si Y Si Y Si Y Si Y Si Y Si Y Si Y Si Y Si", "substrate_atoms": 140, "positions_from_the_learned_potential_A": [[-6.9, -3.73, 6.57], [-7.99, -0.99, 6.57], [-6.17, -1.85, 7.03], [-8.72, -4.59, 7.03], [-5.38, -0.15, 7.86], [-9.51, -2.89, 7.85], [-7.04, -2.11, 9.01], [-7.85, -4.85, 9.01], [-6.44, -0.54, 10.3], [-8.45, -3.28, 10.3], [-5.43, -4.11, 10.41], [-9.46, -1.37, 10.41], [-7.79, -4.9, 11.68], [-7.1, -2.17, 11.68], [-9.47, -2.98, 12.9], [-5.41, -0.22, 12.92], [-8.48, -1.08, 13.06], [-6.44, -3.76, 13.12], [-7.81, -4.9, 14.42], [-7.04, -2.19, 14.38], [-9.57, -1.46, 15.3], [-5.39, -4.09, 15.59], [-8.65, -5.26, 16.38], [-6.26, -2.38, 16.38], [-8.06, -3.33, 16.97], [-6.94, -0.52, 16.95], [-5.91, -2.62, 18.52], [-9.58, -0.17, 17.86], [-6.9, 1.75, 6.57], [-12.95, -6.47, 6.57], [-11.13, -7.33, 7.03], [-8.72, 0.89, 7.03], [-10.34, -5.63, 7.86], [-9.51, 2.59, 7.85], [-7.04, 3.37, 9.01], [-7.85, 0.63, 9.01], [-11.4, -6.01, 10.3], [-8.45, 2.2, 10.3], [-5.43, 1.37, 10.41], [-9.46, 4.11, 10.41], [-7.79, 0.57, 11.68], [-7.1, 3.31, 11.68], [-9.48, 2.51, 12.92], [-10.36, -5.7, 12.9], [-8.49, 4.41, 13.08], [-6.39, 1.7, 13.02], [-7.79, 0.51, 14.29], [-7.06, 3.24, 14.32], [-9.59, 4.03, 15.47], [-5.32, 1.29, 15.43], [-8.71, 0.24, 16.1], [-6.23, 2.98, 16.22], [-8.09, 2.1, 16.68], [-11.74, -6.1, 16.92], [-4.99, 2.56, 17.86], [-7.66, 3.15, 18.96], [-1.94, -3.73, 6.57], [-3.03, -0.99, 6.57], [-1.21, -1.85, 7.03], [-3.76, -4.59, 7.03], [-0.42, -0.15, 7.86], [-4.55, -2.89, 7.85], [-2.08, -2.11, 9.01], [-2.89, -4.85, 9.01], [-1.48, -0.54, 10.3], [-3.49, -3.28, 10.3], [-10.4, 1.37, 10.41], [-4.5, -1.37, 10.41], [-2.83, -4.9, 11.68], [-2.13, -2.17, 11.68], [-4.52, -2.93, 12.93], [-0.47, -0.23, 12.87], [-3.49, -1.03, 13.11], [-11.41, 1.65, 13.14], [-2.95, -4.98, 14.38], [-2.2, -2.26, 14.35], [-4.6, -1.35, 15.63], [-10.48, 1.25, 15.43], [-3.76, -5.02, 16.35], [-1.29, -2.56, 16.3], [-3.09, -3.21, 17.24], [-2.1, -0.71, 16.6], [-11.48, 1.03, 19.21], [-3.05, 0.44, 18.79], [-6.9, -9.21, 6.57], [-7.99, -6.47, 6.57], [-6.17, -7.33, 7.03], [-3.76, 0.89, 7.03], [-5.38, -5.63, 7.86], [-9.51, -8.36, 7.85], [-7.04, -7.59, 9.01], [-2.89, 0.63, 9.01], [-6.44, -6.01, 10.3], [-8.45, -8.75, 10.3], [-5.43, -9.59, 10.41], [-9.46, -6.85, 10.41], [-2.83, 0.57, 11.68], [-7.1, -7.64, 11.68], [-9.43, -8.42, 12.92], [-5.44, -5.66, 12.96], [-8.43, -6.51, 13.19], [-6.44, -9.25, 13.18], [-2.88, 0.57, 14.34], [-6.99, -7.56, 14.37], [-9.45, -6.9, 15.43], [-5.3, -9.57, 15.17], [-3.98, 0.4, 16.77], [-5.63, -8.14, 16.85], [-7.61, -8.76, 16.68], [-6.79, -6.04, 17.23], [-5.24, -10.2, 17.71], [-9.33, -5.42, 18.44], [-11.86, -3.73, 6.57], [-3.03, -6.47, 6.57], [-11.13, -1.85, 7.03], [-13.69, -4.59, 7.03], [-10.34, -0.15, 7.86], [-4.55, -8.36, 7.85], [-12.0, -2.11, 9.01], [-12.82, -4.85, 9.01], [-11.4, -0.54, 10.3], [-13.42, -3.28, 10.3], [-10.4, -4.11, 10.41], [-4.5, -6.85, 10.41], [-12.75, -4.9, 11.68], [-12.06, -2.17, 11.68], [-4.52, -8.39, 12.82], [-10.41, -0.22, 12.87], [-3.52, -6.51, 13.02], [-11.39, -3.82, 13.11], [-12.75, -5.04, 14.36], [-12.14, -2.24, 14.32], [-4.63, -6.81, 15.63], [-10.32, -4.17, 15.46], [-13.61, -5.38, 16.39], [-11.2, -2.4, 16.18], [-12.99, -3.44, 16.7], [-12.17, -0.7, 17.12], [-10.7, -2.99, 18.09], [-4.5, -7.76, 18.7], [-5.94, -2.58, 29.24], [-7.96, -0.05, 29.27], [-5.76, 0.65, 27.35], [-3.89, -1.69, 27.34], [-5.99, -2.51, 25.42], [-7.87, -0.16, 25.4], [-5.77, 0.66, 23.51], [-3.92, -1.71, 23.5], [-5.95, -2.55, 21.55], [-7.9, -0.05, 21.62], [-5.93, 0.51, 19.45], [-3.8, -1.83, 19.39], [-10.9, 0.15, 29.24], [-2.99, -2.79, 29.27], [-10.73, 3.39, 27.35], [-8.86, 1.05, 27.34], [-10.95, 0.23, 25.42], [-2.91, -2.9, 25.4], [-10.78, 3.39, 23.49], [-8.87, 1.08, 23.56], [-10.96, 0.21, 21.71], [-2.87, -2.95, 21.37], [-10.67, 3.7, 19.16], [-8.95, 1.21, 19.71], [-2.63, 0.15, 29.24], [-9.61, -8.27, 29.27], [-7.42, -7.57, 27.35], [-5.55, -9.91, 27.34], [-2.68, 0.23, 25.42], [-9.53, -8.38, 25.4], [-7.44, -7.55, 23.49], [-5.57, -9.88, 23.53], [-2.77, 0.18, 21.66], [-9.58, -8.35, 21.62], [-7.5, -7.61, 19.51], [-5.67, -9.79, 19.94], [-7.59, 2.89, 29.24], [-14.57, -5.53, 29.27], [-12.38, -4.83, 27.35], [-10.51, -7.17, 27.34], [-7.64, 2.97, 25.42], [-14.49, -5.64, 25.4], [-12.39, -4.78, 23.49], [-10.5, -7.12, 23.53], [-7.68, 3.03, 21.73], [-14.53, -5.6, 21.64], [-12.56, -4.77, 19.43], [-10.52, -7.07, 19.78], [-4.28, -8.06, 29.24], [-6.3, -5.53, 29.27], [-4.11, -4.83, 27.35], [-12.16, -1.69, 27.34], [-4.34, -7.99, 25.42], [-6.22, -5.64, 25.4], [-4.13, -4.8, 23.46], [-12.17, -1.68, 23.53], [-4.33, -7.91, 21.65], [-6.28, -5.63, 21.54], [-4.33, -4.98, 19.33], [-12.12, -1.61, 19.54], [-9.24, -5.32, 29.24], [-11.26, -2.79, 29.27], [-9.07, -2.09, 27.35], [-7.2, -4.43, 27.34], [-9.3, -5.25, 25.42], [-11.18, -2.9, 25.4], [-9.08, -2.08, 23.49], [-7.21, -4.41, 23.48], [-9.31, -5.18, 21.58], [-11.19, -2.83, 21.51], [-8.76, -2.03, 19.69], [-7.25, -4.53, 19.42]], "relaxed_positions_A": [[-6.9, -3.73, 6.57], [-7.99, -0.99, 6.57], [-6.17, -1.85, 7.03], [-8.72, -4.59, 7.03], [-5.38, -0.15, 7.86], [-9.51, -2.89, 7.85], [-7.04, -2.11, 9.01], [-7.85, -4.85, 9.01], [-6.44, -0.54, 10.3], [-8.45, -3.28, 10.3], [-5.43, -4.11, 10.41], [-9.46, -1.37, 10.41], [-7.79, -4.9, 11.68], [-7.1, -2.17, 11.68], [-9.47, -2.97, 12.9], [-5.41, -0.22, 12.93], [-8.48, -1.08, 13.07], [-6.43, -3.77, 13.13], [-7.79, -4.9, 14.42], [-7.03, -2.18, 14.39], [-9.57, -1.42, 15.31], [-5.37, -4.06, 15.57], [-8.67, -5.23, 16.39], [-6.23, -2.37, 16.41], [-8.05, -3.31, 16.95], [-6.96, -0.51, 16.97], [-5.91, -2.62, 18.54], [-9.56, -0.08, 17.89], [-6.9, 1.75, 6.57], [-12.95, -6.47, 6.57], [-11.13, -7.33, 7.03], [-8.72, 0.89, 7.03], [-10.34, -5.63, 7.86], [-9.51, 2.59, 7.85], [-7.04, 3.37, 9.01], [-7.85, 0.63, 9.01], [-11.4, -6.01, 10.3], [-8.45, 2.2, 10.3], [-5.43, 1.37, 10.41], [-9.46, 4.11, 10.41], [-7.79, 0.57, 11.68], [-7.1, 3.31, 11.68], [-9.5, 2.51, 12.91], [-10.35, -5.7, 12.9], [-8.5, 4.4, 13.08], [-6.39, 1.7, 13.02], [-7.79, 0.52, 14.29], [-7.05, 3.26, 14.32], [-9.61, 4.04, 15.43], [-5.3, 1.33, 15.42], [-8.7, 0.27, 16.1], [-6.21, 3.0, 16.22], [-8.09, 2.14, 16.63], [-11.75, -6.08, 16.9], [-4.99, 2.59, 17.87], [-7.64, 3.12, 18.94], [-1.94, -3.73, 6.57], [-3.03, -0.99, 6.57], [-1.21, -1.85, 7.03], [-3.76, -4.59, 7.03], [-0.42, -0.15, 7.86], [-4.55, -2.89, 7.85], [-2.08, -2.11, 9.01], [-2.89, -4.85, 9.01], [-1.48, -0.54, 10.3], [-3.49, -3.28, 10.3], [-10.4, 1.37, 10.41], [-4.5, -1.37, 10.41], [-2.83, -4.9, 11.68], [-2.13, -2.17, 11.68], [-4.53, -2.94, 12.92], [-0.47, -0.22, 12.87], [-3.49, -1.04, 13.08], [-11.42, 1.66, 13.13], [-2.95, -4.97, 14.39], [-2.2, -2.25, 14.35], [-4.62, -1.31, 15.63], [-10.49, 1.26, 15.44], [-3.76, -5.02, 16.38], [-1.31, -2.53, 16.3], [-3.1, -3.18, 17.23], [-2.09, -0.67, 16.58], [-11.5, 1.02, 19.22], [-3.03, 0.43, 18.81], [-6.9, -9.21, 6.57], [-7.99, -6.47, 6.57], [-6.17, -7.33, 7.03], [-3.76, 0.89, 7.03], [-5.38, -5.63, 7.86], [-9.51, -8.36, 7.85], [-7.04, -7.59, 9.01], [-2.89, 0.63, 9.01], [-6.44, -6.01, 10.3], [-8.45, -8.75, 10.3], [-5.43, -9.59, 10.41], [-9.46, -6.85, 10.41], [-2.83, 0.57, 11.68], [-7.1, -7.64, 11.68], [-9.44, -8.42, 12.91], [-5.43, -5.66, 12.95], [-8.43, -6.51, 13.17], [-6.44, -9.26, 13.19], [-2.89, 0.56, 14.32], [-7.0, -7.57, 14.37], [-9.45, -6.88, 15.42], [-5.3, -9.54, 15.19], [-3.98, 0.4, 16.76], [-5.69, -8.08, 16.88], [-7.64, -8.78, 16.67], [-6.81, -6.02, 17.21], [-5.21, -10.2, 17.72], [-9.33, -5.39, 18.46], [-11.86, -3.73, 6.57], [-3.03, -6.47, 6.57], [-11.13, -1.85, 7.03], [-13.69, -4.59, 7.03], [-10.34, -0.15, 7.86], [-4.55, -8.36, 7.85], [-12.0, -2.11, 9.01], [-12.82, -4.85, 9.01], [-11.4, -0.54, 10.3], [-13.42, -3.28, 10.3], [-10.4, -4.11, 10.41], [-4.5, -6.85, 10.41], [-12.75, -4.9, 11.68], [-12.06, -2.17, 11.68], [-4.52, -8.4, 12.83], [-10.41, -0.22, 12.88], [-3.52, -6.52, 13.06], [-11.38, -3.82, 13.12], [-12.75, -5.03, 14.35], [-12.13, -2.23, 14.34], [-4.63, -6.8, 15.64], [-10.3, -4.14, 15.45], [-13.64, -5.35, 16.36], [-11.17, -2.37, 16.2], [-12.96, -3.44, 16.7], [-12.16, -0.71, 17.14], [-10.72, -2.98, 18.13], [-4.47, -7.73, 18.69], [-5.93, -2.57, 29.31], [-7.95, -0.04, 29.34], [-5.76, 0.66, 27.42], [-3.89, -1.68, 27.41], [-5.99, -2.5, 25.49], [-7.87, -0.15, 25.47], [-5.79, 0.69, 23.55], [-3.94, -1.67, 23.54], [-5.95, -2.54, 21.57], [-7.92, -0.03, 21.64], [-5.89, 0.52, 19.47], [-3.8, -1.84, 19.44], [-10.9, 0.17, 29.31], [-2.99, -2.78, 29.34], [-10.72, 3.4, 27.42], [-8.85, 1.06, 27.41], [-10.95, 0.24, 25.49], [-2.91, -2.89, 25.47], [-10.79, 3.43, 23.54], [-8.88, 1.11, 23.61], [-10.98, 0.25, 21.75], [-2.9, -2.91, 21.45], [-10.65, 3.69, 19.18], [-8.96, 1.24, 19.78], [-2.63, 0.17, 29.31], [-9.61, -8.25, 29.34], [-7.42, -7.55, 27.42], [-5.55, -9.89, 27.41], [-2.68, 0.24, 25.49], [-9.53, -8.36, 25.47], [-7.45, -7.51, 23.53], [-5.58, -9.86, 23.58], [-2.77, 0.2, 21.67], [-9.6, -8.32, 21.65], [-7.5, -7.6, 19.51], [-5.66, -9.76, 19.94], [-7.59, 2.91, 29.31], [-14.57, -5.51, 29.34], [-12.38, -4.82, 27.42], [-10.51, -7.15, 27.41], [-7.64, 2.98, 25.49], [-14.49, -5.62, 25.47], [-12.4, -4.76, 23.55], [-10.51, -7.1, 23.58], [-7.67, 3.05, 21.76], [-14.54, -5.56, 21.65], [-12.54, -4.78, 19.48], [-10.53, -7.06, 19.8], [-4.28, -8.05, 29.31], [-6.3, -5.51, 29.34], [-4.11, -4.82, 27.42], [-12.16, -1.68, 27.41], [-4.33, -7.98, 25.49], [-6.22, -5.62, 25.47], [-4.14, -4.77, 23.52], [-12.19, -1.64, 23.58], [-4.34, -7.9, 21.69], [-6.29, -5.61, 21.56], [-4.35, -4.97, 19.32], [-12.13, -1.61, 19.57], [-9.24, -5.31, 29.31], [-11.26, -2.78, 29.34], [-9.07, -2.08, 27.42], [-7.2, -4.42, 27.41], [-9.3, -5.24, 25.49], [-11.18, -2.89, 25.47], [-9.09, -2.04, 23.54], [-7.23, -4.37, 23.53], [-9.32, -5.16, 21.61], [-11.2, -2.79, 21.53], [-8.75, -2.01, 19.67], [-7.26, -4.53, 19.48]], "largest_force_eV_per_A": 0.024}, "notes_on_the_results": {"warnings": ["The joined cell has rearranged, moving an atom of Pd in Pd₅B₂ by 2.5 Å, and another search could end elsewhere.", "The crystals have begun to react or mix, and the values include that. These atoms have lost at least half of their shortest bonds to their own crystal, and are bonded to the other: 8 Pd of Pd₅B₂ (from B to Si)."]}, "run_times": ["structure search with the learned potential PET-MAD and D3 (212 atoms): 461 s on 16 vCPUs (Intel Xeon).", "r²SCAN+rVV10 relaxation of a slab in our DFT code, 7 runs (72 to 212 atoms): 44 to 1,291 s each on 16 vCPUs (AMD EPYC, Intel Xeon).", "r²SCAN+rVV10 single point of a slab in our DFT code, 3 runs (212 atoms): 394 to 550 s each on 60 vCPUs (Intel Xeon).", "r²SCAN+rVV10 single point of a slab in our DFT code, 4 runs (72 to 140 atoms): 72 to 365 s each on 16 vCPUs (AMD EPYC)."]}